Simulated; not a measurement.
{"formula": "MgHfN2", "space_group": "I4_1/amd", "property": "Bader charges", "method": {"name": "r²SCAN, with Bader's analysis of the density", "program": "our DFT code", "known_error": "In our tests on over 100 crystals, our DFT code's and VASP's mean charges of an element differed by 0.01 e in the median, and by about 0.3 e at most, in perchlorates, where our DFT code's match a calculation with all the electrons."}, "notes": ["A Bader charge is not an oxidation state: in a salt it's usually smaller, and in an alloy it also counts how the atoms share the space.", "Our own script averages the atoms' charges, and gives any maximum of the density on a bond between two like atoms of a non-metal or metalloid to those atoms.", "The values leave out spin–orbit coupling.", "The remaining notes are on the crystal's structure and ground state.", "The gap in r²SCAN is typically 20 to 30% too narrow, by our tests."], "structure": {"origin_choice": 2, "cell": {"a": 4.418, "c": 9.143}, "sites": [["Mg", "4a", 0, 0.75, 0.125], ["Hf", "4b", 0, 0.25, 0.375], ["N", "8e", 0, 0.25, 0.1353]], "relaxed_in": "r²SCAN", "starting_structure": "a calculated one from the Open Quantum Materials Database"}, "values": {"mean_charges_e": {"Mg": 1.72, "Hf": 2.4, "N": -2.06}, "mean_basin_volumes_Å3": {"Mg": 4.8, "Hf": 10.2, "N": 14.8}}, "ground_state": {"method": "r²SCAN", "program": "our DFT code", "energy_above_hull_meV_per_atom": 0, "magnetic_order": "none"}, "run_times": {"this_property": ["Our DFT code, r²SCAN single point with Bader charges (8 atoms, 400 k-points): 6 s on 4 vCPUs (AMD EPYC)."]}}